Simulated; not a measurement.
{"formula": "BaCa3Rh", "space_group": "Imm2", "property": "plasma frequency and Fermi velocity", "method": {"name": "r²SCAN", "program": "The DFT code and BoltzTraP2 26.3.1", "known_error": "In our tests on 28 metals, its plasma frequencies missed the measured ones by 13% in the median and were mostly too high, most of all in the magnets Fe and FeSn, at 1.7 and 2.6 times the measured."}, "notes": ["BoltzTraP2 interpolated the bands from 677 irreducible k-points. The sums over the Fermi surface are at 300 K, without spin–orbit coupling. The plasma frequency is Drude's, unscreened. All electrons are taken to have one mean free path λ, which isn't calculated. Correlations that make electrons heavier are left out."], "values": {"plasma_frequency_eV": 1.89, "rms_fermi_velocity_1e5_m_per_s": 3.02, "resistivity_times_mean_free_path_1e-16_ohm_m2": 43.8, "lowest_plasma_frequency_eV": 1.79, "highest_plasma_frequency_eV": 2.04, "resistivity_times_mean_free_path_along_best_axis_1e-16_ohm_m2": 40.9, "resistivity_times_mean_free_path_along_worst_axis_1e-16_ohm_m2": 46.1}, "structure": {"cell": {"a": 9.11, "b": 9.44, "c": 8.701}, "sites": [["Ba", "4d", 0, 0.2008, 0], ["Ca", "4c", 0.2014, 0, 0.3646], ["Ca", "4c", 0.2971, 0, 0.74], ["Ca", "4d", 0, 0.2988, 0.5971], ["Rh", "2a", 0, 0, 0.6415], ["Rh", "2b", 0, 0.5, 0.9422]], "relaxed_in": "r²SCAN", "starting_structure": "a calculated one from the Alexandria database"}, "ground_state": {"method": "r²SCAN", "program": "dft", "energy_above_hull_meV_per_atom": 28, "magnetic_order": "none"}, "notes_on_the_results": {"notes": ["The plasma frequency is 2.04 eV along b, 1.85 along a and 1.79 along c, with a root mean square of 1.89. On their own k-mesh, these sums have 0.56 states per eV and atom at the Fermi level.", "The resistivity times λ is 40.9 × 10⁻¹⁶ Ω m² along b, 44.6 along a and 46.1 along c, with a harmonic mean of 43.8."]}, "run_times": {"this_property": ["r²SCAN single point with band energies, 7 runs (10 atoms, 5×5×5 k-mesh): from 28 s (bands at 46 k-points) to 59 s (bands at 320 k-points) on 16 vCPUs (Intel Xeon), summing to 5.3 min.", "BoltzTraP2, band interpolation and Boltzmann transport, 4 runs (10 atoms): from 2 s (5 bands, 46 irreducible k-points) to 4 s (6 bands, 677 irreducible k-points) on 4 vCPUs (AMD EPYC), summing to 13 s.", "Together these used 85 vCPU-minutes."]}}